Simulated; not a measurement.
{"formula": "KGd(CO3)F2", "space_group": "Fddd", "property": "electronic permittivity and Born charges", "method": {"name": "HSE06 perturbation theory, with the ions held, on the structure from r²SCAN, in its magnetic order", "program": "dft", "known_error": "In our tests of HSE06 on 15 magnetic insulators, beside four in which it gave no value or didn't finish, the electronic permittivity was typically 6% from the measured one, and no crystal's mean error was much over 10%, except in two compounds of Eu, whose values were 20 and 51% too high."}, "notes": ["The indices and the reflectance, at normal incidence, hold well below the gap and above the vibrations, and the polarisability is by Clausius and Mossotti's relation. A single permittivity is a mean over directions, and the single index and the reflectance follow from the mean electronic permittivity. The principal indices are listed lowest first, and the birefringence is their spread.", "Tensors have x along a and y in the plane of a and b, and a Born tensor is that of the atom at its site's listed position, with a row for each direction of the field. An element's sites are numbered in the structure's order.", "The structure's stability wasn't tested in HSE06.", "The remaining notes are on the crystal's structure and ground state.", "The gap in r²SCAN is typically 20 to 30% too narrow, by our tests.", "r²SCAN can choose the wrong magnetic order, or give one to a crystal that really has none."], "caution": "The crystal's structure or ground state is in some doubt; see the notes after the results.", "values": {"electronic_permittivity": 2.54, "refractive_index": 1.59, "principal_refractive_indices": [1.529, 1.613, 1.636], "birefringence": 0.106, "reflectance_below_the_gap": 0.052, "electronic_polarisability_Å3_per_formula_unit": 8.61, "electronic_permittivity_tensor": [[2.6, 0, 0], [0, 2.34, 0], [0, 0, 2.68]], "born_charges_e": [{"site": "K", "mean": 1.23, "tensor": [[1.3, -0.04, 0], [0.01, 1.26, 0], [0, 0, 1.12]]}, {"site": "Gd", "mean": 3.87, "tensor": [[4.02, 0, 0.49], [0, 3.65, 0], [0.23, 0, 3.94]]}, {"site": "C", "mean": 2.41, "tensor": [[3.22, 0.12, 0], [0.37, 0.49, 0], [0, 0, 3.51]]}, {"site": "O1", "mean": -1.79, "tensor": [[-0.92, -0.08, 0], [-0.07, -1.46, 0], [0, 0, -3.0]]}, {"site": "O2", "mean": -1.59, "tensor": [[-2.08, -0.12, -0.81], [-0.21, -0.8, -0.18], [-0.78, -0.16, -1.88]]}, {"site": "F", "mean": -1.27, "tensor": [[-1.73, 0.16, 0.11], [0.16, -1.17, 0.12], [0.05, 0.14, -0.91]]}]}, "structure": {"origin_choice": 2, "cell": {"a": 6.992, "b": 11.133, "c": 21.879}, "sites": [["K", "16g", 0.125, 0.125, 0.0428], ["Gd", "16f", 0.125, 0.4423, 0.125], ["C", "16g", 0.125, 0.125, 0.503], ["O", "16g", 0.125, 0.125, 0.5625], ["O", "32h", 0.035, 0.3755, 0.0255], ["F", "32h", 0.0605, 0.0197, 0.8909]], "relaxed_in": "r²SCAN", "starting_structure": "a measured one from the Crystallography Open Database"}, "ground_state": {"method": "r²SCAN", "program": "dft", "energy_above_hull_meV_per_atom": 0, "magnetic_order": "ferromagnetic", "kind_of_order_is_decided_in_this_method": false}, "notes_on_the_results": {"notes": ["The remaining notes are on the crystal's structure and ground state.", "The magnetic order is undecided, since the lowest states are too close to rank with confidence.", "The gap depends on the order: in r²SCAN and on the same k-points, another state, with opposed spins and no net moment, has a gap that is 0.11 eV wider."]}, "run_times": {"this_property": ["HSE06 single point (32 atoms, 9 k-points, spin-polarised): 45 s on 16 vCPUs (Intel Xeon).", "HSE06 DFPT permittivity and Born charges with their ground state (32 atoms, 9 k-points, further k-points of its own for the field's response, spin-polarised): 4.4 min on 32 vCPUs (Intel Xeon).", "Together these used 2.5 vCPU-hours."]}}